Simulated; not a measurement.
{"fragment": "SiH2I2", "formula": "SiH2I2", "covered_by": "CH3O*, 12 in the cell, or 7.8 a nm²", "face": "NbSi₂(10-12)", "about": "Part of a network of reactions for the thermal atomic layer deposition of NbSi2 on itself. The slab was cut from the crystal at rev-vdW-DF2's lattice (a = 4.810, c = 6.607 Å), and is 7.6 Å thick, with its lowest 52% of atoms held and Si outermost. In rev-vdW-DF2 it had the lowest surface energy, by only 1 to 3%, of 24 endings of 6 low-index faces that aren't polar, each in its smallest cell, at chemical potentials midway between those of the film's equilibria with its two neighbouring solids. In rev-vdW-DF2's tests of this slab with Cl, CO and an adatom, a finer k-mesh than the energies' moved an energy of adsorption by up to 0.006 eV (0.5%), a wider cell (where the site was the same) by 0.01 eV (1.0%), and more held layers by 0.03 eV (2.5%), where the percentages are of those energies' mean size.", "method": "Plane-wave PAW DFT in our DFT code. rev-vdW-DF2 made the structures and vibrations, from starts that learned potentials proposed, and r²SCAN+rVV10, optB88-vdW and RPBE are single points on those structures. optB88-vdW is close kin to rev-vdW-DF2, so their agreement shows little. RPBE has no dispersion, so it binds large fragments too weakly, to the slab and to each other. A star marks what is adsorbed. Energies are electronic, with no zero-point energy unless they say so. PET-MAD ran with D3 dispersion. The slab is Nb27Si60, with its lowest 45 atoms held, in a cell of 1.53 nm² by 27.5 Å, with a dipole correction. Its k-mesh is 2×2 shifted for structures and 3×3 shifted for energies, which are extrapolated from a Gaussian smearing of 0.2 eV. Each energy had a search for lower electronic states. rev-vdW-DF2's also tested for a magnet, and the other methods have spin only where it found one. In a bond or a structure the slab's atoms are marked (s) and the layer's (l), and z is from the slab's highest atom under the layer alone. Atoms count as bonded within 1.22 times the sum of their covalent radii plus 0.1 Å, and hollows of different stacking aren't told apart. Wavenumbers are with the slab held still, so by the reduced mass the stretch of a bond to one of its atoms is too low, by up to about half where that atom is much the lighter. The layer is held still too, so the stretch of a heavy atom's bond to one of its light atoms can be several times too low. The layer's copies are spectators, and whatever the equation names is added to them. Every structure has that same count, which stay whole on the slab but are arranged anew, and its energy is taken against the layer alone, as its own search arranged it, which needn't be the lowest way. What is added can squeeze the spectators into the rest of a small cell, which can cost more than on a wide face at this coverage. Only a metal atom that is added, bare or in a complex, may bond to spectators, and not if one of its ligands is their like. Any other bond to one counts as another species, and so as another step. Whether such a layer would form, or last at a process's temperature, isn't tested here.", "the_layer_alone_in_rev-vdW-DF2": {"copies_by_their_bonds": {"O to 1 Nb and 1 Si": 9, "O to 1 Si": 3}, "it_rebuilds_the_face": "It moves atoms of the slab by up to about 1.1 Å."}, "known_errors": ["Against 9 binding energies of H, O and small molecules on Ru, Rh and Ir, derived from measurements, the mean absolute error was 0.33 eV (29% of the mean size) in rev-vdW-DF2, 0.49 (43%) in r²SCAN+rVV10, 0.33 (29%) in optB88-vdW and 0.29 (25%) in RPBE. In rev-vdW-DF2, all of them were too strong. RPBE's error is mostly that of NH₃ and two alkanes, which it binds too weakly or not at all. In rev-vdW-DF2, 7 differences between them of over 0.2 eV (0.61 on average) were 25% off, and 100% had the right sign. So rev-vdW-DF2 missed our pass mark (0.2 eV and 25%, with differences under 50% off and 85% right in sign). Trends between faces are barely tested. No measured case had a halogen, a precursor or a large ligand, or was on Mo or a compound.", "That check is of clean faces. Among spectators only two values were checked, water's binding among O on Ru and CO's barrier to burning among O on Rh (with 0.44 of a layer, against the measured 0.5), and the mean absolute error was 0.18 eV (20% of the mean size) in rev-vdW-DF2, 0.33 (37%) in r²SCAN+rVV10, 0.18 (21%) in optB88-vdW and 0.27 (30%) in RPBE. These are too few for a pass.", "A lower arrangement may exist. A fragment that is no step's reactant has seldom had such a start.", "Of 161 random states and tops on covered faces, a search twice as long from another seed found one lower by over 0.1 eV for 29 (18%), by 1.12 eV at most, and only a higher one for 25. It found one for 1 of the 2 that had none.", "In 14 random cases with no spin in the narrower cells, VASP's r²SCAN+rVV10 gave the saddles' heights over their two ends within 0.008 eV of this program's on average (1.0% of their mean size), and 0.04 eV at worst."], "search": "The learned potential PET-MAD relaxed 112 starts, and then 96 changes to the lowest. The starts brought the free molecule down onto the layer or into a hole in it, or took its poses from the clean face, so a lower form may lie behind a barrier. Some were set aside, as it broke up (15 starts); one of the slab's atoms left its site (2 starts); a spectator rose out of contact with the slab (1 start). Another learned potential relaxed the lowest again. DFT relaxed 5 of the proposed structures.", "reaction": "SiH2I2(g) → SiH2I2*", "its_energy_eV": {"covered": {"rev-vdW-DF2": -0.37, "r²SCAN+rVV10": -0.4, "optB88-vdW": -0.53, "RPBE": 0.19, "range": "0.72 eV, 193% of their mean size (0.16 eV without RPBE)", "signs": "differ, but only by RPBE's"}, "clean": {"rev-vdW-DF2": -1.57, "r²SCAN+rVV10": -1.6, "optB88-vdW": -1.5, "RPBE": -0.36}}, "rise_from_the_clean_face_eV": {"rev-vdW-DF2": 1.19, "r²SCAN+rVV10": 1.21, "optB88-vdW": 0.97, "RPBE": 0.55, "range": "0.66 eV, 67% of their mean size (0.24 eV without RPBE)", "signs": "agree"}, "in_rev-vdW-DF2": {"bonded": "it lies clear of the slab", "bonded_on_the_clean_face": "I to 2 Nb and 1 Si; Si to 1 Si; I to 1 Nb", "bonds_to_the_slab_Å": "none, and the nearest contact is 5.22 Å", "own_bonds_Å": {"I1–Si2": 2.46, "Si2–H3": 1.49, "Si2–H4": 1.49, "Si2–I5": 2.46}, "bader_charge_e": -0.01, "bader_charges_e": {"I1": -0.49, "Si2": 2.24, "H3": -0.62, "H4": -0.63, "I5": -0.51}, "work_function_eV": {"the_layer_alone": 2.75, "with_it": 2.89}, "wavenumbers_cm-1": "8 16 19 23 25 60 74 288 364 464 635 752 888 2159 2188", "to_the_nearest_spectators_Å": ["H3–H(l) 2.99", "I5–H(l) 3.36", "I1–H(l) 3.37"], "structure_Å": "I1 0.00 0.00 4.85; Si2 -1.91 -1.49 5.29; H3 -2.99 -1.18 4.31; H4 -2.36 -1.27 6.69; I5 -1.32 -3.87 5.04; H(l) -5.79 -1.91 3.58; H(l) -1.35 -6.14 2.56; H(l) -1.66 -0.70 2.00"}, "notes": ["SiH2I2* is bound differently on the clean face (I to 2 Nb and 1 Si; Si to 1 Si; I to 1 Nb), so the two faces' values are of unlike states."], "doubts": ["Some of these results are doubtful; see the notes after them."], "notes_on_the_results": {"doubts": ["SiH2I2*, with the layer, moves an atom of the slab by about 1.07 Å, so it doesn't simply lie on the face as that was cut.", "On PET-MAD 17 of 112 starts of SiH2I2* broke up, so it may split where it reaches the slab, as most of those starts put it in a ready hole in the layer. Its state is only the lowest that stayed whole.", "In rev-vdW-DF2 3 of 5 starts of SiH2I2* on the clean face didn't stay as they were. The lowest of those became SiHI* + H* + I*, 0.62 eV below the given state, which may be short-lived.", "On PET-MAD 29 of 112 starts of SiH2I2* on the clean face broke up, so it may split as it lands. Its state is only the lowest that stayed whole."]}, "run_times": ["a search for a fragment's layers with the learned potential PET-MAD (197 atoms): 9,747 s on 16 vCPUs (AMD EPYC).", "anneals by molecular dynamics, and relaxations with a learned potential, and not DFT (147 atoms): 68 s on one shared H100.", "relaxations with a learned potential, and not DFT, 2 runs (147 to 152 atoms): 2 s each on one shared H100.", "rev-vdW-DF2 relaxation of a slab in our DFT code, 9 runs (147 to 152 atoms): 166 to 787 s each on 16 vCPUs (AMD EPYC, Intel Xeon).", "rev-vdW-DF2 single point on a slab in our DFT code, with a search for lower electronic states, 6 runs (147 to 152 atoms): 52 to 971 s each on 16 vCPUs (AMD EPYC, Intel Xeon).", "a search for a fragment's poses with the learned potential PET-MAD (92 atoms): 843 s on 16 vCPUs (AMD EPYC).", "a search for a fragment's poses among spectators with the learned potential PET-MAD (152 atoms): 3,104 s on 16 vCPUs (AMD EPYC).", "r²SCAN+rVV10 single point on a slab in our DFT code, with a search for lower electronic states, 4 runs (147 to 152 atoms): 162 to 360 s each on 16 vCPUs (AMD EPYC, Intel Xeon).", "optB88-vdW single point on a slab in our DFT code, with a search for lower electronic states, 4 runs (147 to 152 atoms): 63 to 115 s each on 16 vCPUs (AMD EPYC, Intel Xeon).", "RPBE single point on a slab in our DFT code, with a search for lower electronic states, 4 runs (147 to 152 atoms): 59 to 98 s each on 16 vCPUs (AMD EPYC, Intel Xeon).", "rev-vdW-DF2 force constants of an adsorbate by finite differences in our DFT code (152 atoms): 1,507 s on 16 vCPUs (Intel Xeon).", "rev-vdW-DF2 relaxation with a molecule's height held in our DFT code, with the learned potential PET-MAD choosing the steps (152 atoms): 132 s on 16 vCPUs (AMD EPYC)."]}